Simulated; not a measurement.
{"material": "amorphous Ge₂₀Te₆₅S₁₅", "family": "selector and phase-change alloys", "design": {"base": "Te", "second": "Ge", "second_percent": 20, "third": "S", "third_percent": 15, "fourth": null, "fourth_percent": 0}, "nominal_atomic_percent": {"Ge": 20.0, "S": 15.0, "Te": 65.0}, "method": "One cell of this glass, which learned potentials quenched from the melt and DFT then relaxed. One cell's values scatter about the glass's. The melts were cooled under a load, which was chosen to bring six trial glasses near their measured densities. So fast a quench leaves more disorder than a real glass has, and the composition may really crystallise or unmix. VASP then calculated the cells in r²SCAN+rVV10 at one k-point, without spin. A cell counts as relaxed if no force is over 0.15 eV/Å. A learned potential proposes how the ions follow a strain or a field, and directions in which it slides are pinned. That can leave one cell's modulus a fifth too high. The moduli are Voigt's averages, an upper bound. Neighbours are counted within 0.4 Å of the sum of their covalent radii but not across four-membered rings, and their means are over the atoms. The mean bond length averages each kind of bond's median. The formation energy is from the elements' crystals and molecules, whose runs had their own cutoff and k-meshes, with no correction. The electrons' responses are plain r²SCAN's. The spectrum is of independent electrons on a finer mesh, with the empty bands raised by HSE06's shift. Tauc's line is fitted where α is 100,000 to 400,000 per cm. The index is at 1550 nm, from that spectrum alone. The index leaves out the defects' absorption, below the Tauc gap or under 0.25 eV in r²SCAN. A nearly gapless cell's index can be a fifth from the others'.", "check_against_measurements": {"summary": "Against measurements on chalcogenide films and glasses, this method's mean error, and its root-mean-square error in a change, were: density 3% low and 4% (32 cases, and 1 with no value); Young's modulus 14% low and 20% (32 cases); index 7% high and 11% (18 cases); dielectric constant κ 4% high and 24% (8 cases, and 2 with no value); Tauc gap 22% low and 29% (27 cases). Over amorphous materials of all sorts, they were 1% high and 2% for 50 bond lengths, and 1% high and 13% for 53 coordination numbers. Between like materials the Tauc gap did no better than predicting no change. There were too few cases to judge dielectric constant κ. No formation energy or thermal conductivity was compared.", "properties": {"density": {"bar": "met", "least_change_taken_as_resolved": "10%"}, "Young's modulus": {"bar": "missed, with an error in a change of 20%, against a bar of 13% and 44% for predicting no change", "least_change_taken_as_resolved": "22%"}, "refractive index": {"bar": "missed, with an error in a change of 11%, against a bar of 3.5% and 22% for predicting no change", "least_change_taken_as_resolved": "13%"}, "mean bond length": {"bar": "missed, with an error in a change of 2.7% among films, against a bar of 2% and 22% for predicting no change", "least_change_taken_as_resolved": "4%"}, "mean coordination number": {"bar": "missed, with an error in a change of 13% (15% among films), against a bar of 10% and 69% for predicting no change", "least_change_taken_as_resolved": "17%"}}, "failed": {"Tauc gap, between like materials": "an error in a change of 29%, against a bar of 9% and 24% for predicting no change"}}, "atoms_in_the_cell": {"Ge": 20, "S": 15, "Te": 65}, "density_g_per_cm3": 4.803, "youngs_modulus_gpa": 14.602, "mean_coordination": 2.5, "mean_bond_length_angstrom": 2.596, "formation_energy_ev_per_atom": 0.003, "bulk_modulus_gpa": 12.744, "shear_modulus_gpa": 5.578, "failures": [], "structure_from_the_learned_potential": {"cubic_cell_side_angstrom": 15.024, "positions_angstrom": {"Ge": [[11.331, 4.357, 9.218], [8.321, 9.709, 8.734], [0.675, 10.802, 11.125], [2.729, 5.936, 8.448], [9.821, 11.365, 3.939], [0.821, 7.359, 11.213], [14.237, 8.351, 1.161], [1.054, 5.292, 1.467], [8.954, 14.392, 12.98], [8.945, 5.204, 12.024], [12.928, 9.016, 12.594], [2.211, 8.223, 3.203], [9.553, 12.443, 9.456], [3.903, 5.557, 11.598], [13.702, 3.75, 6.479], [5.404, 1.856, 5.7], [3.34, 13.485, 11.983], [5.739, 13.993, 14.342], [9.401, 0.127, 5.854], [2.768, 14.99, 4.347]], "S": [[4.223, 6.849, 9.835], [3.436, 0.867, 6.247], [0.064, 8.876, 3.156], [13.834, 7.036, 12.103], [1.906, 9.145, 11.947], [0.548, 6.967, 0.075], [12.207, 2.324, 5.67], [9.816, 13.609, 4.06], [10.439, 10.334, 9.234], [1.787, 5.664, 12.287], [2.603, 6.024, 2.948], [3.734, 14.79, 13.809], [6.821, 14.95, 12.646], [13.499, 10.409, 10.911], [5.462, 6.401, 12.958]], "Te": [[6.672, 5.653, 4.284], [6.222, 9.76, 5.461], [2.254, 3.478, 0.119], [14.642, 13.74, 2.391], [7.993, 6.003, 9.748], [10.207, 1.515, 12.202], [11.457, 4.639, 11.776], [14.017, 10.369, 14.584], [13.01, 14.296, 14.255], [10.805, 4.056, 4.34], [9.313, 13.968, 0.546], [0.513, 7.231, 8.648], [3.987, 6.485, 6.247], [4.746, 5.808, 0.206], [4.235, 3.066, 11.028], [3.1, 14.872, 9.819], [8.867, 5.769, 2.653], [5.149, 11.691, 11.468], [1.121, 12.597, 12.961], [7.841, 3.905, 0.333], [12.481, 14.902, 11.652], [7.231, 8.55, 10.777], [9.18, 1.981, 3.423], [6.526, 14.617, 1.698], [0.412, 0.36, 10.51], [2.067, 12.598, 1.649], [12.84, 6.191, 5.836], [11.016, 10.229, 5.923], [9.978, 2.056, 0.72], [9.559, 12.085, 12.045], [8.192, 8.191, 6.59], [10.797, 14.323, 8.247], [5.663, 3.685, 7.53], [9.204, 6.89, 13.985], [2.472, 8.773, 5.733], [5.731, 11.394, 14.118], [1.269, 11.412, 8.703], [11.208, 6.708, 8.031], [13.948, 4.431, 2.729], [9.234, 11.109, 0.283], [13.241, 11.438, 4.774], [0.147, 1.075, 14.885], [9.16, 2.983, 8.883], [1.064, 3.658, 5.54], [8.172, 4.145, 6.361], [7.504, 3.099, 12.619], [12.179, 5.147, 0.723], [12.606, 14.131, 5.014], [13.833, 12.779, 8.508], [6.751, 14.678, 5.999], [5.887, 8.045, 1.401], [11.508, 11.102, 1.966], [7.499, 10.532, 3.102], [10.313, 8.678, 12.127], [5.121, 3.134, 3.387], [14.807, 14.663, 6.669], [0.489, 1.21, 3.848], [13.685, 3.362, 9.02], [11.756, 7.728, 1.644], [3.939, 0.805, 2.163], [2.465, 3.342, 8.843], [0.652, 2.311, 12.448], [2.837, 12.399, 4.3], [7.277, 12.022, 8.235], [3.611, 9.599, 1.442]]}}, "structure_relaxed_by_dft": {"cubic_cell_side_angstrom": 15.235, "positions_angstrom": {"Ge": [[11.432, 4.351, 9.466], [8.388, 9.985, 8.819], [0.523, 11.033, 11.32], [2.925, 6.12, 8.475], [9.943, 11.48, 3.949], [0.874, 7.54, 11.277], [14.367, 8.32, 1.116], [0.849, 5.215, 1.367], [9.101, 14.66, 13.204], [9.075, 5.394, 12.231], [13.144, 9.084, 12.775], [2.12, 8.045, 3.105], [9.466, 12.826, 9.567], [4.045, 5.866, 11.66], [13.861, 3.615, 6.66], [5.523, 1.864, 5.77], [3.334, 13.491, 12.275], [5.897, 14.138, 14.511], [9.368, 0.093, 5.931], [2.904, 0.019, 4.418]], "S": [[4.369, 7.134, 9.866], [3.491, 0.998, 6.325], [15.226, 8.765, 3.131], [14.06, 7.152, 12.066], [1.843, 9.395, 12.052], [0.397, 6.904, 15.206], [12.307, 2.303, 5.775], [9.974, 13.732, 4.227], [10.458, 10.776, 9.294], [1.925, 5.88, 12.351], [2.45, 5.832, 2.842], [3.82, 14.834, 14.044], [6.952, 15.176, 12.839], [13.572, 10.593, 11.133], [5.551, 6.801, 13.043]], "Te": [[7.117, 5.759, 4.349], [6.421, 10.072, 5.394], [1.97, 3.391, 15.093], [14.985, 13.692, 2.525], [8.174, 6.111, 9.891], [10.341, 1.631, 12.542], [11.602, 4.752, 12.023], [14.296, 10.365, 14.796], [13.055, 14.262, 14.532], [11.065, 4.149, 4.459], [9.452, 14.15, 0.566], [0.65, 7.375, 8.686], [4.12, 6.46, 6.177], [5.163, 5.682, 15.171], [4.474, 3.364, 11.16], [3.442, 14.71, 9.935], [9.242, 5.827, 2.649], [5.112, 11.628, 11.854], [0.873, 13.02, 12.979], [8.03, 3.703, 0.369], [12.808, 0.349, 12.153], [7.461, 8.787, 10.925], [9.516, 2.004, 3.446], [6.743, 14.826, 1.642], [1.022, 0.601, 10.103], [2.309, 12.898, 1.764], [13.102, 6.096, 6.109], [11.06, 10.149, 5.878], [10.293, 2.05, 0.708], [9.771, 12.43, 12.143], [8.168, 8.402, 6.71], [10.606, 14.759, 8.313], [5.831, 3.78, 7.519], [9.314, 7.161, 14.137], [2.532, 8.676, 5.582], [5.943, 11.534, 14.446], [1.044, 11.674, 8.834], [11.291, 6.639, 8.158], [13.96, 4.393, 2.636], [9.573, 11.265, 0.243], [13.372, 11.408, 4.958], [15.045, 0.782, 0.295], [9.129, 3.174, 9.238], [0.948, 3.609, 5.577], [8.413, 4.176, 6.429], [7.516, 3.375, 12.879], [12.162, 5.218, 0.669], [12.779, 14.114, 5.233], [14.489, 13.695, 9.148], [6.757, 14.835, 6.17], [5.767, 7.882, 1.467], [11.741, 11.271, 2.025], [7.705, 10.575, 2.951], [10.49, 8.867, 12.301], [5.177, 3.109, 3.468], [15.097, 14.979, 6.548], [0.475, 1.047, 3.948], [13.767, 3.254, 9.228], [11.847, 7.848, 1.568], [4.069, 0.86, 2.201], [2.648, 3.558, 9.014], [15.032, 2.74, 13.474], [3.09, 12.663, 4.396], [7.171, 12.242, 8.404], [3.505, 9.423, 1.352]]}}, "run_times": ["melt and quench on a learned NEP in LAMMPS, and an anneal on PET-MAD-S 1.6, 6 runs (100 atoms): 963 to 1,015 s each on 4 vCPUs (AMD EPYC).", "r²SCAN+rVV10 relaxation in VASP, 6 runs (100 atoms): 1,157 to 4,072 s each on 16 vCPUs (AMD EPYC, Intel Xeon).", "r²SCAN response to a field in VASP, with no result, 3 runs: 129 to 3,752 s each on 16 vCPUs (AMD EPYC, Intel Xeon).", "r²SCAN+rVV10 elastic constants in VASP, 6 runs (100 atoms): 997 to 2,035 s each on 16 vCPUs (AMD EPYC, Intel Xeon).", "HSE06 levels in VASP, 4 runs (100 atoms): 217 to 292 s each on 16 vCPUs (AMD EPYC).", "r²SCAN optical spectrum in VASP, 4 runs (100 atoms): 464 to 904 s each on 16 vCPUs (AMD EPYC, Intel Xeon).", "r²SCAN response to a field in VASP (100 atoms): 1,369 s on 16 vCPUs (Intel Xeon).", "r²SCAN+rVV10 force constants in VASP (100 atoms): 1,080 s on 16 vCPUs (AMD EPYC)."]}